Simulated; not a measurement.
{"formula": "Sc5CoGa2", "space_group": "Pbam", "property": "magnetic ordering temperature, exchange couplings and magnons", "method": {"name": "r²SCAN linear response, with a classical Monte Carlo", "program": "The DFT code and UppASD 6.0.2"}, "notes": ["The spins are turned slightly, with all the electrons free to relax, and the energy is mapped on E = −Σ J e·e over pairs of unit vectors, so a positive J favours parallel spins.", "The model leaves out anisotropy, which can hold a collinear order against a small gain.", "The Curie–Weiss temperature is much rougher than an ordering temperature, and can have the wrong sign where couplings compete.", "A coupling's neighbours are the number of such pairs that an atom of its first site has, on average.", "An element's sites are numbered as they come in the structure.", "The remaining notes are on the crystal's structure and ground state.", "r²SCAN puts the magnetic metals Cr, Fe and Co too low in energy beside many of their compounds, so one that has been made can seem unstable, most of all where that element is among its competing phases.", "r²SCAN can give a metal moments that are too large, or that the real one lacks, and can choose the wrong order."], "caution": "Some of these results are doubtful; see the notes after them.", "structure": {"cell": {"a": 6.08, "b": 11.428, "c": 4.486}, "sites": [["Sc", "2a", 0, 0, 0], ["Sc", "4g", 0.1218, 0.2814, 0], ["Sc", "4h", 0.1727, 0.5955, 0.5], ["Co", "2c", 0, 0.5, 0], ["Ga", "4h", 0.1302, 0.8498, 0.5]], "relaxed_in": "r²SCAN", "starting_structure": "a calculated one from the Alexandria database"}, "values": {"neel_temperature_K": null, "mean_field_temperature_K": null, "curie_weiss_temperature_K": 261, "model_keeps_the_order": false, "magnon_bandwidth_meV": null, "mean_spins_by_hirshfeld_partitioning_μB": {"Co": 1.19}, "chief_couplings": [{"pair": "Co–Co", "distance_Å": 4.49, "neighbours": 2, "spins": "parallel", "J_meV": 28.8}, {"pair": "Co–Co", "distance_Å": 6.08, "neighbours": 2, "spins": "parallel", "J_meV": 3.6}, {"pair": "Co–Co", "distance_Å": 6.47, "neighbours": 4, "spins": "opposed", "J_meV": 0.8}, {"pair": "Co–Co", "distance_Å": 7.56, "neighbours": 4, "spins": "parallel", "J_meV": -1.0}, {"pair": "Co–Co", "distance_Å": 7.87, "neighbours": 8, "spins": "opposed", "J_meV": -0.26}, {"pair": "Co–Co", "distance_Å": 8.97, "neighbours": 2, "spins": "parallel", "J_meV": 3.9}]}, "ground_state": {"method": "r²SCAN", "program": "dft", "energy_above_hull_meV_per_atom": 58, "magnetic_order": "antiferromagnetic", "kind_of_order_is_decided_in_this_method": false}, "notes_on_the_results": {"notes": ["In this calculation it is a metal. The moments on Sc1 (0.19 μB), Sc2 (0.17 μB) and Sc3 (0.30 μB) count as induced, and not as spins. Induced moments are by Hirshfeld's partitioning. The spins of Co are given the atoms' own moments, by Hirshfeld's partitioning, since the DFT code's figure for the moment that turns with each is much smaller, or of the other sign. The magnons depend on that choice, and are rough.", "All of one atom's couplings add up to: Co +69.9 meV. In such a sum each counts as positive where it favours this order. The model fades them out between 12 and 24 Å, and each sum is of the faded ones, though the chief couplings are given whole. In the model, parallel spins lie 1.2 meV per spin above this order, with the structure held.", "Cooled in UppASD, the model ends in a spiral or canted state, 0.15 meV per spin below this order. That gain is 0.4% of the cooled state's energy. In that state the Co–Co pairs at 6.08 Å that are parallel in this order have a mean cosine of +0.42, and the Co–Co pairs at 6.47 Å that are opposed in this order have a mean cosine of +0.84.", "In a classical Monte Carlo (UppASD) the cooled state orders at 93 K, against 271 K in mean field. Since that state isn't the collinear order that was calculated, neither of its temperatures is given as a value. Couplings from small turns may not hold so far from the calculated order, so they suggest only that turning some spins would lower it. Moments this small change their size as they turn, which the model leaves out, so the temperatures may be wrong by a factor of two or more.", "The response is on a k-mesh of 352 points, with a smearing of 0.1 eV.", "A metal's distant couplings converge slowly. In our test on 142 metals of up to 16 atoms, by the force theorem, a k-mesh 1.5 times as fine, with the couplings faded out by 36 Å, changed the mean-field temperature by a median 1%. It changed those stiffnesses and magnon speeds that we would give as values by a median 3%, and one in ten by over 14%, and it reversed the order's stability against small turns in 9 of the metals.", "The remaining notes are on the crystal's structure and ground state.", "The magnetic order is undecided, since the lowest states are too close to rank with confidence."]}, "run_times": {"this_property": ["r²SCAN single point (16 atoms, 48 k-points, spin-polarised, light settings): 22 s on 4 vCPUs (AMD EPYC).", "r²SCAN single point with exchange couplings (16 atoms, 352 k-points, spin-polarised): 12 min on 16 vCPUs (Intel Xeon).", "UppASD, classical Heisenberg Monte Carlo temperature scan with the model's ground state (2 spins and 372 couplings per cell, supercells of some thousands of spins): 3.9 min on 2 vCPUs (AMD EPYC).", "Together these used 3.3 vCPU-hours."]}}